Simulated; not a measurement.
{"formula": "Ti6Zn5Sn", "space_group": "Cmmm", "property": "electric field gradients and quadrupole couplings", "method": {"name": "r²SCAN", "program": "dft", "known_error": "In our tests on 74 crystals, none a known magnet or with a U, 83 quadrupole couplings lay typically 10% from the measured ones, but small ones can be far off, and in four salts with nearly degenerate d orbitals Fe's Mössbauer splittings were mostly 1.6 to 3 times too large."}, "notes": ["The gradients are for atoms at rest. Vzz is the tensor's principal value of largest size. A coupling is the size of eQVzz/h, for the isotope's tabulated quadrupole moment Q (Stone, IAEA, INDC(NDS)-0833, 2021). A site's number counts its element's sites in the structure's order.", "Spin–orbit coupling is left out, which can move the gradients at and beside Sn. In our tests it moved some heavy elements' by next to nothing, and Bi's in Bi₂Se₃ by over half.", "The gradients are those of the magnetic state, whose order, uneven filling of the orbitals or slight distortion can give a site a gradient or an asymmetry that the structure's symmetry forbids. Where it makes a site's atoms differ, the largest is given. An NQR line leaves out the hyperfine field of that order, which would split it.", "The remaining notes are on the crystal's structure and ground state.", "r²SCAN can give a metal moments that are too large, or that the real one lacks, and can choose the wrong order."], "caution": "Some of these results are doubtful; see the notes after them.", "values": {"sites": {"Ti1": {"Vzz_1e21_V_per_m2": 1.29, "asymmetry": 0.74, "isotope": "49Ti", "quadrupole_coupling_size_MHz": 7.71, "highest_NQR_line_MHz": 1.56}, "Ti2": {"Vzz_1e21_V_per_m2": 1.45, "asymmetry": 0.35, "isotope": "49Ti", "quadrupole_coupling_size_MHz": 8.64, "highest_NQR_line_MHz": 1.83}, "Zn1": {"Vzz_1e21_V_per_m2": -4.85, "asymmetry": 0.09, "Vzz_axis": "along c", "isotope": "67Zn", "quadrupole_coupling_size_MHz": 14.3, "highest_NQR_line_MHz": 4.29}, "Zn2": {"Vzz_1e21_V_per_m2": -5.25, "asymmetry": 0.04, "Vzz_axis": "along c", "isotope": "67Zn", "quadrupole_coupling_size_MHz": 15.5, "highest_NQR_line_MHz": 4.64}, "Zn3": {"Vzz_1e21_V_per_m2": -6.01, "asymmetry": 0.07, "Vzz_axis": "along c", "isotope": "67Zn", "quadrupole_coupling_size_MHz": 17.7, "highest_NQR_line_MHz": 5.32}, "Sn": {"Vzz_1e21_V_per_m2": -13.3, "asymmetry": 0.04}}}, "structure": {"cell": {"a": 3.985, "b": 11.994, "c": 8.05}, "sites": [["Ti", "4k", 0, 0, 0.2363], ["Ti", "8n", 0, 0.3313, 0.2402], ["Zn", "2b", 0.5, 0, 0], ["Zn", "4i", 0, 0.1671, 0], ["Zn", "4j", 0, 0.1739, 0.5], ["Sn", "2c", 0.5, 0, 0.5]], "relaxed_in": "r²SCAN", "starting_structure": "a calculated one from the Alexandria database"}, "ground_state": {"method": "r²SCAN", "program": "dft", "energy_above_hull_meV_per_atom": 16, "magnetic_order": "antiferromagnetic"}, "notes_on_the_results": {"notes": ["At Ti1, Ti2 and Sn, a coarser mesh of k-points may change the gradient by up to a quarter, or by 0.04 × 10²¹ V/m² where it is small."]}, "run_times": {"this_property": ["r²SCAN single point with electric field gradients, 2 runs (24 atoms, spin-polarised): 61 s (216 k-points) and 1.8 min (480 k-points) on 16 vCPUs (AMD EPYC)."]}}